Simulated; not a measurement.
{"formula": "Ca3Ni8Pt", "space_group": "R-3m", "property": "magnetic moments under pressure", "method": {"name": "r²SCAN, from cells of slightly less and more volume with the shape and atoms relaxed, at 0 K", "program": "dft", "known_error": "In our tests of r²SCAN on three strongly magnetic metals, the net moment's fall with pressure was within 12% of the measured one in two of them, but three times too small in YFe₂, and in 29 crystals whose d ln m/d ln V was 1 or more, another meta-GGA found no magnetic order in half, and typically differed by a factor of two in the rest."}, "notes": ["The values leave out spin–orbit coupling.", "The remaining notes are on the crystal's structure and ground state.", "r²SCAN can give a metal moments that are too large, or that the real one lacks, and can choose the wrong order."], "caution": "The crystal's structure or ground state is in some doubt; see the notes after the results.", "values": {"log_moment_slope_with_log_volume": 1.29, "hydrostatic_bulk_modulus_GPa": 122}, "structure": {"cell": {"a": 4.965, "c": 24.689}, "sites": [["Ca", "3a", 0, 0, 0], ["Ca", "6c", 0, 0, 0.1387], ["Ni", "6c", 0, 0, 0.3325], ["Ni", "18h", 0.1665, 0.8335, 0.2554], ["Pt", "3b", 0, 0, 0.5]], "relaxed_in": "r²SCAN", "starting_structure": "a calculated one from the Open Quantum Materials Database"}, "ground_state": {"method": "r²SCAN", "program": "dft", "energy_above_hull_meV_per_atom": 0, "magnetic_order": "ferromagnetic", "kind_of_order_is_decided_in_this_method": false}, "notes_on_the_results": {"notes": ["With 2% less and more volume (steps of 0.02 in ln V), and the shape and atoms relaxed, in the same magnetic order, the pressure changes by +2.56 and −2.33 GPa, which is a bulk modulus of 122 GPa. Each 1% of volume changes a by 0.35% and c by 0.30%.", "The integral of the spin density's size, which is 0.41 μB per atom, changes by −2.59% when squeezed and by +2.57% when stretched, so d ln m/d ln V is 1.29. The net moment changes by −0.077 and +0.076 μB per formula unit.", "The remaining notes are on the crystal's structure and ground state.", "The magnetic order is undecided, since the lowest states are too close to rank with confidence."]}, "run_times": {"this_property": ["r²SCAN relaxation in a fixed cell, 5 runs (12 atoms, 500 k-points, spin-polarised): from 15 s (2 steps) to 64 s (4 steps) on 16 vCPUs, summing to 3.0 min."]}}